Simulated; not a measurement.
{"formula": "V2MoMn3B4", "space_group": "Amm2", "property": "plasma frequency and Fermi velocity", "method": {"name": "r²SCAN", "program": "The DFT code and BoltzTraP2 26.3.1", "known_error": "In our tests on 28 metals, its plasma frequencies missed the measured ones by 13% in the median and were mostly too high, most of all in the magnets Fe and FeSn, at 1.7 and 2.6 times the measured."}, "notes": ["BoltzTraP2 interpolated the bands from 342 irreducible k-points. The sums over the Fermi surface are at 300 K, without spin–orbit coupling. The plasma frequency is Drude's, unscreened. All electrons are taken to have one mean free path λ, which isn't calculated. Correlations that make electrons heavier are left out.", "These are the figures of the magnetic order that is given, and can change much with that order.", "The remaining notes are on the crystal's structure and ground state.", "r²SCAN can give a metal moments that are too large, or that the real one lacks, and can choose the wrong order."], "structure": {"cell": {"a": 3.069, "b": 8.03, "c": 7.887}, "sites": [["V", "4d", 0, 0.1776, 0], ["Mo", "2a", 0, 0, 0.3263], ["Mn", "2a", 0, 0, 0.6813], ["Mn", "4e", 0.5, 0.2471, 0.7519], ["B", "2b", 0.5, 0, 0.1084], ["B", "2b", 0.5, 0, 0.8846], ["B", "4e", 0.5, 0.1135, 0.5105]], "relaxed_in": "r²SCAN", "starting_structure": "a calculated one, made by putting other elements into a structure from the Materials Project or the Crystallography Open Database and relaxing it with the learned potential PET-OMat"}, "values": {"plasma_frequency_eV": 2.88, "rms_fermi_velocity_1e5_m_per_s": 2.78, "resistivity_times_mean_free_path_1e-16_ohm_m2": 18.5, "lowest_plasma_frequency_eV": 2.42, "highest_plasma_frequency_eV": 3.3, "resistivity_times_mean_free_path_along_best_axis_1e-16_ohm_m2": 14.5, "resistivity_times_mean_free_path_along_worst_axis_1e-16_ohm_m2": 25.8, "spin_polarisation_of_current_percent": -26}, "ground_state": {"method": "r²SCAN", "program": "dft", "energy_above_hull_meV_per_atom": 34, "magnetic_order": "ferrimagnetic"}, "notes_on_the_results": {"notes": ["The plasma frequency is 3.30 eV along a, 2.87 along c and 2.42 along b, with a root mean square of 2.88.", "The resistivity times λ is 14.5 × 10⁻¹⁶ Ω m² along a, 18.3 along c and 25.8 along b, with a harmonic mean of 18.5.", "The mean plasma frequency is 1.75 eV for the majority spin and 2.29 eV for the minority spin, which add in squares. In these sums the two spins have 0.27 and 0.13 states per eV and atom, with root-mean-square velocities of 2.06 and 3.85 × 10⁵ m/s. With one relaxation time, the current's spin polarisation is 26%, in favour of the minority spin."]}, "run_times": {"this_property": ["r²SCAN single point with band energies, 3 runs (10 atoms, 900 k-points, spin-polarised): from 22 s (bands at 126 k-points) to 42 s (bands at 342 k-points) on 16 vCPUs (AMD EPYC), summing to 98 s.", "BoltzTraP2, band interpolation and Boltzmann transport, 2 runs (10 atoms, 12 bands): 6 s (126 irreducible k-points) and 7 s (342 irreducible k-points) on 4 vCPUs (AMD EPYC).", "Together these used 27 vCPU-minutes."]}}